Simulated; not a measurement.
{"formula": "BaGa12Ge4", "space_group": "Im-3", "property": "electric field gradients and quadrupole couplings", "method": {"name": "r²SCAN", "program": "dft", "known_error": "In our tests on 74 crystals, 83 quadrupole couplings of various elements lay typically 10% from the measured ones, and within 25% four times in five, though small ones can be far off."}, "notes": ["The gradients are for atoms at rest. Vzz is the tensor's principal value of largest size. A coupling is the size of eQVzz/h, for the isotope's tabulated quadrupole moment Q (Stone, IAEA, INDC(NDS)-0833, 2021)."], "caution": "Some of these results are doubtful; see the notes after them.", "structure": {"cell": {"a": 8.945}, "sites": [["Ba", "2a", 0, 0, 0], ["Ga", "24g", 0, 0.1463, 0.3598], ["Ge", "8c", 0.25, 0.25, 0.25]], "relaxed_in": "r²SCAN", "starting_structure": "a calculated one from the Alexandria database"}, "values": {"sites": {"Ba": {"Vzz_1e21_V_per_m2": 0.0}, "Ga": {"Vzz_1e21_V_per_m2": -5.94, "asymmetry": 0.05, "Vzz_axis": "at 17° to its shortest bond (to Ga)", "isotope": "69Ga", "quadrupole_coupling_size_MHz": 24.6, "highest_NQR_line_MHz": 12.3}, "Ge": {"Vzz_1e21_V_per_m2": 1.51, "asymmetry": 0.0, "isotope": "73Ge", "quadrupole_coupling_size_MHz": 7.16, "highest_NQR_line_MHz": 1.19}}}, "ground_state": {"method": "r²SCAN", "program": "dft", "energy_above_hull_meV_per_atom": 114, "magnetic_order": "none"}, "notes_on_the_results": {"notes": ["Among the atoms of Ga, Vzz lies along 6 different directions.", "By Löwdin's projections, Ga's p orbital along the axis of Vzz holds 0.71 electrons, and the two across it 0.56 each on average. These counts move charge from anions to cations, so they compare only between sites with like neighbours, and to about 0.03 electron. In our tests an imbalance of under 0.2 electron followed the gradient poorly.", "At Ge, a coarser mesh of k-points may change the gradient by up to a quarter, or by 0.04 × 10²¹ V/m² where it is small."]}, "run_times": {"this_property": ["r²SCAN single point with electric field gradients (17 atoms, 500 k-points): 5 s on 16 vCPUs (AMD EPYC).", "r²SCAN single point with electric field gradients (17 atoms, 256 k-points): 28 s on 4 vCPUs (Intel Xeon).", "r²SCAN single point (17 atoms, 256 k-points): 45 s on 4 vCPUs (Intel Xeon).", "Together these used 6.2 vCPU-minutes."]}}